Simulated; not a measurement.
{"property": "segregation of a dopant, solute or vacancy to a planar fault", "host": "Re", "host_structure": "hcp", "fault": "I2 stacking fault on (0 0 0 1)", "guest": "Zn on a site of Re", "series": ["Guests on sites of Re at the I2 stacking fault on (0 0 0 1) in hcp Re"], "definition": "A segregation energy is that of the cell with the guest at a site, less that with it at the reference, 12.3 Å from the fault's middle. A negative one means that the fault binds the guest.", "method": "r²SCAN, with plane waves and PAW, in a fixed periodic cell of 144 sites, in which the faults lie 27 Å apart and the guest 9.6 Å from its images. The learned potential PET-MAD, which knows no charge, relaxed 15 starts, with the guest or its neighbours pushed off each site. r²SCAN relaxed every atom, from each ideal site, keeping each start's symmetry. The plane waves faded out smoothly about a cutoff of 420 eV, with Gaussian smearing of 0.2 eV, and energies are taken to zero width. It was relaxed on 4×4×1 k-points, and its energy is on 7×7×2. The DFT code's search for lower electronic states ran on each final structure, on the coarser mesh, and included magnetic ones. PBEsol and RPBE repeated the main sites as single points on r²SCAN's structures, at 330 and 330 eV. The structures were scaled by 0.997 for PBEsol and 1.009 for RPBE, which brings the pure host to that functional's own volume. There is no spin–orbit coupling, and no vibration or temperature. Neighbours are listed out to 3.34 Å, or to 1.22 times the nearest one's distance if that is more.", "known_errors": "No segregation energy has been checked directly. The changes that they imply in an intrinsic fault's energy missed their check against four measured alloys of Cu and Ag, with 5 to 10% of solute: all fell, as measured, but the median error was 75% (8 mJ/m²), and the three of Cu fell too far. Wider or longer cells, or denser k-meshes, moved the energies of ten substitutional solutes in nonmagnetic elemental metals by 0.005 eV (5%) on average, and at most by 0.02. Larger cells weren't tried in compounds. A search with three times the starts and no symmetry changed one of 13 cases drawn at random, none of them an interstitial, by over 0.01 eV. That was Ni in TiN, by 0.06, which can leave its site in several directions. A metal's expansion is an estimate, corrected by the finer mesh's stress and a guessed stiffness, and can differ by 0.05 Å from its relaxed structure's.", "doubts": ["Some of these results are doubtful; see the notes after them."], "segregation_energy_on_the_site_nearest_the_fault's_middle_eV": {"r2SCAN": 0.136, "PBEsol": 0.138, "RPBE": 0.104}, "agreement": "The methods agree on the sign. They span 0.034, or 27% of their mean size.", "lowest_site_near_the_fault": {"height_ang": -3.36, "segregation_energy_eV": {"r2SCAN": 0.005, "PBEsol": 0.015, "RPBE": -0.004}}, "sites": [{"height_ang": -1.11, "segregation_energy_eV": {"r2SCAN": 0.136, "PBEsol": 0.138, "RPBE": 0.104}, "r2SCAN": {"without_the_guest": {"stacking": "cubic", "neighbours_ang": "3 Re at 2.731, 9 Re at 2.759", "bader_charge_e": -0.03}, "neighbours_ang": "6 Re at 2.761, 6 Re at 2.786", "move_off_the_site_ang": 0.01, "bader_charge_e": 0.17, "segregation_on_the_coarser_mesh_eV": 0.147}}, {"height_ang": -3.36, "segregation_energy_eV": {"r2SCAN": 0.005, "PBEsol": 0.015, "RPBE": -0.004}, "r2SCAN": {"without_the_guest": {"stacking": "hexagonal", "neighbours_ang": "3 Re at 2.728, 9 Re at 2.759", "bader_charge_e": 0.03}, "neighbours_ang": "6 Re at 2.752, 6 Re at 2.771", "move_off_the_site_ang": 0.04, "bader_charge_e": 0.14, "segregation_on_the_coarser_mesh_eV": 0.036}}, {"height_ang": -5.58, "segregation_energy_eV": {"r2SCAN": 0.069}, "r2SCAN": {"without_the_guest": {"stacking": "hexagonal", "neighbours_ang": "3 Re at 2.728, 3 Re at 2.749, 6 Re at 2.759", "bader_charge_e": 0.0}, "neighbours_ang": "6 Re at 2.738, 6 Re at 2.770", "move_off_the_site_ang": 0.01, "bader_charge_e": 0.11, "segregation_on_the_coarser_mesh_eV": 0.086}}, {"height_ang": -10.04, "segregation_energy_eV": {"r2SCAN": 0.026}, "r2SCAN": {"without_the_guest": {"stacking": "hexagonal", "neighbours_ang": "3 Re at 2.735, 3 Re at 2.747, 6 Re at 2.759", "bader_charge_e": 0.0}, "neighbours_ang": "4 Re at 2.736, 2 Re at 2.740, 6 Re at 2.768", "move_off_the_site_ang": 0.01, "bader_charge_e": 0.11, "segregation_on_the_coarser_mesh_eV": 0.038}}, {"height_ang": -12.28, "role": "the reference", "stands_at_eV": 0.0, "r2SCAN": {"without_the_guest": {"stacking": "hexagonal", "neighbours_ang": "3 Re at 2.735, 3 Re at 2.747, 6 Re at 2.759", "bader_charge_e": 0.0}, "neighbours_ang": "4 Re at 2.737, 2 Re at 2.741, 6 Re at 2.767", "move_off_the_site_ang": 0.01, "bader_charge_e": 0.11}}], "change_in_the_fault's_energy_for_each_percent_of_those_sites_mJ_per_m2": {"about": "It's an estimate for dilute guests spread at random, with no segregation. One part sums the energies on the 6 atomic planes of Re nearest the fault, and is uncertain by about 3.8, from the reference alone. The other is from the clean fault's energies in the DFT code under biaxial strains of ±2%, as each per cent changes the lattice by −0.025%, taken as alike along all axes.", "r2SCAN": 10.3, "its_parts": {"from_the_sites": 10.2, "from_the_lattice": 0.1}}, "relaxation_volume_at_the_reference_from_the_cell's_pressure_r2SCAN_ang3": -1.1, "clean_fault_r2SCAN": {"energy_mJ_per_m2": 201, "expansion_along_the_normal_ang": 0.01, "volume_for_each_site_ang3": 14.71}, "perfect_crystal_r2SCAN": {"space_group": "P6_3/mmc (194)", "unstrained_cell_to_which_the_indices_refer": {"a_ang": 2.759, "b_ang": 2.759, "c_ang": 4.461, "alpha": 90.0, "beta": 90.0, "gamma": 120.0}, "bulk_modulus_at_fixed_shape_and_sites_GPa": 387}, "structures_r2SCAN": {"about": "The atoms are those nearest the guest, in Å from it, with z along the fault's normal.", "cell_ang": [[8.276, -4.778, 0.0], [0.0, 9.557, 0.0], [-1.379, -0.796, 26.776]], "at_a_height_of_-1.11_ang": ["Zn 0.000 0.000 0.000", "Re -0.002 -1.614 2.238", "Re -1.399 0.806 2.238", "Re -1.362 -0.786 -2.268", "Re 1.398 0.807 2.242", "Re 0.002 1.573 -2.271", "Re 1.364 -0.785 -2.271", "Re 1.392 2.412 -0.037", "Re 2.785 0.000 -0.037", "Re 1.390 -2.413 -0.035", "Re -1.395 2.410 -0.035", "Re -1.395 -2.413 -0.036", "Re -2.788 -0.002 -0.036", "Re 2.745 -1.584 2.195", "Re 0.001 3.170 2.195", "Re -2.747 -1.586 2.195", "Re 0.002 -3.196 -2.255", "Re -2.767 1.599 -2.255", "Re 2.771 1.600 -2.259", "Re -0.002 -0.001 -4.559", "Re -1.383 -0.798 4.442", "Re -0.006 1.589 4.455", "Re 1.374 -0.800 4.455", "Re 4.128 2.383 0.014", "Re -0.002 -4.771 0.013", "Re -4.133 2.384 0.013", "Re 1.381 -3.997 2.214", "Re -2.771 3.195 2.214", "Re -1.385 -3.999 2.213", "Re -4.156 0.800 2.213"], "at_the_reference": ["Zn 0.000 0.000 0.000", "Re 1.368 0.790 2.232", "Re 1.364 0.787 -2.238", "Re -0.006 -1.587 2.231", "Re -1.377 0.788 2.231", "Re -0.007 -1.583 -2.238", "Re -1.374 0.785 -2.238", "Re 1.357 -2.411 -0.012", "Re -1.409 2.380 -0.012", "Re 1.412 2.380 -0.012", "Re 2.767 0.033 -0.012", "Re -1.356 -2.412 -0.012", "Re -2.767 0.032 -0.012", "Re 2.760 -1.600 2.217", "Re -0.006 3.191 2.217", "Re 2.762 -1.601 -2.230", "Re -0.006 3.192 -2.230", "Re -2.773 -1.601 2.220", "Re -2.776 -1.603 -2.234", "Re -0.003 -0.002 4.513", "Re -0.002 -0.001 -4.553", "Re -4.116 -2.376 -0.003", "Re 0.000 4.755 -0.004", "Re 4.118 -2.377 -0.004", "Re 2.754 3.183 -2.234", "Re 4.134 0.793 -2.234", "Re 1.375 -3.985 2.227", "Re -2.764 3.184 2.227", "Re -1.385 -3.986 2.225", "Re -4.144 0.794 2.225"]}, "notes_on_the_results": {"doubts": ["The two farthest sites differ by 0.026 eV, or 19% of the largest energy near the fault, so the reference is that uncertain."]}, "run_times": ["r²SCAN relaxation of the perfect crystal, in the DFT code (2 atoms): 23 s on 8 vCPUs (AMD EPYC).", "r²SCAN relaxation of a fault, with single points of it and of the perfect crystal, in the DFT code (12 atoms): 305 s on 16 vCPUs (AMD EPYC).", "a search of a guest's sites and forms on the learned potential PET-MAD (144 atoms): 91 s on 16 vCPUs (AMD EPYC).", "r²SCAN runs of the wide cell without a guest, in the DFT code, 2 runs (144 atoms): 191 to 672 s each on 16 vCPUs (AMD EPYC).", "r²SCAN relaxation and single point of a guest at one site, in the DFT code, 5 runs (144 atoms): 2,744 to 4,315 s each on 16 vCPUs (AMD EPYC, Intel Xeon).", "PBEsol search for the perfect crystal's volume, in the DFT code (2 atoms): 11 s on 8 vCPUs (AMD EPYC).", "PBEsol single points on r²SCAN's structures, in the DFT code, 3 runs (144 atoms): 793 to 1,366 s each on 16 vCPUs (AMD EPYC 9755, Intel Xeon 6975P-C).", "RPBE search for the perfect crystal's volume, in the DFT code (2 atoms): 14 s on 8 vCPUs (AMD EPYC).", "RPBE single points on r²SCAN's structures, in the DFT code, 3 runs (144 atoms): 1,001 to 1,228 s each on 16 vCPUs (AMD EPYC 9755, Intel Xeon 6975P-C)."]}